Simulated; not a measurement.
{"formula": "Tl2HoInI6", "space_group": "R3", "property": "relaxed structure and formation energy", "method": {"name": "r²SCAN+rVV10", "program": "our DFT code"}, "notes": ["A learned potential took the relaxation's first steps, and DFT finished it. No distortion of lower symmetry was looked for, except any that an order of spins or orbitals brings, so the crystal may be unstable against one.", "The values with spin–orbit coupling rest on a further run, with no atom moved. All the others leave it out. In our tests on six compounds, our DFT code and VASP differed by 0.01 eV per atom on average in the coupling's effect on the formation energy.", "The hull is built from a list of measured and predicted phases of these elements, in the same method. Most of those were relaxed by a learned potential and then loosely by DFT, which in a few left the potential's cell as it was.", "A label such as Tl1 counts that element's sites, in the structure's order.", "Our list of phases has no other structure of this formula, so none was compared.", "Ho is calculated as trivalent, with its 4f electrons held in the core, so their moment and levels are left out. Its PAW file is pslibrary's, regenerated with an added f projector that was set by agreement with VASP.", "Holding 4f in the core leaves false steps in formation energy from one lanthanide to the next. The energy above the hull mostly cancels these steps. A frozen 4f shell overstates the lanthanides' contraction. In our r²SCAN tests against measured cells, insulators' volumes were typically 2% too large with Pr or Nd and 1 to 2% too small with Dy to Tm, against 0.5% too large with Y, La or Lu.", "The gap in r²SCAN+rVV10 is usually too narrow, but the 4f levels that are left out, above all Pr's and Tb's, can really lie inside a wide gap, and make the real one narrower still.", "With spin–orbit coupling a gap in r²SCAN+rVV10 is usually too narrow, so it needn't be nearer the real one than the gap without.", "Its values with spin–orbit coupling are our DFT code's without it, plus the changes that VASP finds in r²SCAN, since our DFT code can't add it with our PAW files that hold 4f electrons in the core."], "structure": {"cell": {"a": 8.577, "c": 20.753}, "sites": [["Tl", "3a", 0, 0, 0], ["Tl", "3a", 0, 0, 0.4787], ["Ho", "3a", 0, 0, 0.6907], ["In", "3a", 0, 0, 0.2011], ["I", "9b", 0.0221, 0.4029, 0.4376], ["I", "9b", 0.0602, 0.6818, 0.2697]], "relaxed_in": "r²SCAN+rVV10", "before_relaxation": {"source": "a calculated one from the Alexandria database", "space_group": "R3", "cell": {"a": 8.591, "c": 22.346}, "sites": [["Tl", "3a", 0, 0, 0], ["Tl", "3a", 0, 0, 0.4899], ["Ho", "3a", 0, 0, 0.6893], ["In", "3a", 0, 0, 0.1964], ["I", "9b", 0.0209, 0.3979, 0.4309], ["I", "9b", 0.0641, 0.6909, 0.2727]]}}, "values": {"formation_energy_eV_per_atom": -0.989, "energy_above_hull_meV_per_atom": 49, "band_gap_eV": 2.67, "gap_is_direct": false, "least_direct_gap_eV": 2.78, "density_g_per_cm3": 5.46, "volume_Å3_per_atom": 44.08, "magnetic_order_without_4f_moments": "none", "formation_energy_with_spin_orbit_eV_per_atom": -0.947, "band_gap_with_spin_orbit_eV": 2.54, "least_direct_gap_with_spin_orbit_eV": 2.6, "dimensions_of_bonding": 3, "is_polar": true, "nearest_neighbours_Å": {"Ho–I": 3.0, "In–I": 3.34, "Tl–I": 3.46}, "neighbours": {"Tl1": "6 I (3 at 3.46 and 3 at 3.54 Å) [TlI₆ octahedron, angles 73 to 106°]", "Tl2": "6 I (3 at 3.47 and 3 at 3.53 Å)", "Ho": "6 I (3 at 3.00 and 3 at 3.02 Å) [HoI₆ octahedron, angles 87 to 93°]", "In": "6 I (3 at 3.34 and 3 at 3.45 Å) [InI₆ octahedron, angles 82 to 103°]", "I1": "1 Ho at 3.00 Å, 1 In at 3.45 Å and 2 Tl at 3.47 and 3.54 Å", "I2": "1 Ho at 3.02 Å, 1 In at 3.34 Å and 2 Tl at 3.46 and 3.53 Å"}, "lowest_mixture_of_other_formulas": [{"formula": "HoI3", "space_group": "R-3", "share_of_atoms": 0.4, "formation_energy_eV_per_atom": -1.611, "structure_is_by_analogy": true}, {"formula": "TlI", "space_group": "Cmcm", "share_of_atoms": 0.4, "formation_energy_eV_per_atom": -0.724, "structure_is_from": "the Materials Project"}, {"formula": "InI", "space_group": "Cmcm", "share_of_atoms": 0.2, "formation_energy_eV_per_atom": -0.522, "structure_is_from": "the Materials Project"}], "energy_above_that_mixture_meV_per_atom": 49}, "notes_on_the_results": {"notes": ["Through its 6 I, Tl1 shares a face with 1 In, edges with 3 Ho, and corners with 6 Tl (Tl–I–Tl 112 to 129°) and 3 In. Through its 6 I, Tl2 shares a face with 1 Ho, edges with 3 In, and corners with 6 Tl (Tl–I–Tl 112 to 129°) and 3 Ho. Through its 6 I, Ho shares a face with 1 Tl, edges with 3 Tl, and corners with 3 Tl and 6 In. Through its 6 I, In shares a face with 1 Tl, edges with 3 Tl, and corners with 3 Tl and 6 Ho.", "The formation energy is relative to hcp Tl, hcp Ho (taken without spin, though weak 5d moments would lower that metal by about 20 meV per atom in r²SCAN with 4f frozen), fcc In and solid I₂.", "No moments survive from a start with parallel spins.", "The band gap is indirect, from the zone-boundary point k = (0, 0, 1.5) to the zone-boundary point k = (0.5, 0, 0.5). The least direct gap lies at the zone-boundary point k = (0, 0, 1.5). Here k is in the reciprocal axes of the conventional cell.", "In VASP's r²SCAN, the gap with spin–orbit coupling is 2.58 eV, against 2.72 eV without it. Its band edges weren't searched for again with spin–orbit coupling, so its gap with that may be too wide."], "on_the_method": {"known_error": "On compounds with a large volume per atom in our tests, it missed measured formation enthalpies by 0.06 eV per atom and volumes by 1.7% on average. Its competing phases and elements may have used any of our builds. Put on one zero, their energies agreed within 0.13 meV per atom in nine of ten, but about one magnetic run in fifty ended in another state."}}, "run_times": {"relaxation_and_ground_state": ["The learned potential PET-OMat, first guess at the structure, which DFT may not use (10 atoms): 8 s on 4 vCPUs (AMD EPYC).", "Our DFT code, r²SCAN+rVV10 single point (10 atoms, 25 k-points, spin-polarised): 30 s on 4 vCPUs (Intel Xeon).", "Our DFT code, r²SCAN+rVV10 relaxation, 3 runs (10 atoms): from 12 s (25 k-points, 7 steps) to 13 s (98 k-points, 2 steps) on 16 vCPUs (Intel Xeon), summing to 37 s.", "Our DFT code, r²SCAN+rVV10 single point with band energies, 2 runs (10 atoms, 3×3×3 k-mesh): 7 s (bands at 44 k-points) and 16 s (bands at 34 k-points) on 16 vCPUs.", "Our DFT code, r²SCAN+rVV10 single point with band energies (10 atoms, 3×3×3 k-mesh, bands at 15 k-points): 32 s on 4 vCPUs (Intel Xeon)."]}}